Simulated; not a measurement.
{"fragment": "Ru", "formula": "Ru", "covered_by": "SiF*, 8 in the cell, or 7.9 a nm²", "face": "Ru(0001)", "about": "Part of a network of reactions for the thermal atomic layer deposition of Ru on itself. The slab was cut from the crystal at rev-vdW-DF2's lattice (a = 2.711, c = 4.276 Å), and is 6.4 Å thick, with its lowest 50% of atoms held. In rev-vdW-DF2's tests of this slab with Cl, CO and an adatom, a finer k-mesh than the energies' moved an energy of adsorption by up to 0.01 eV (0.5%), a wider cell (where the site was the same) by 0.01 eV (0.6%), and more held layers by 0.07 eV (3.3%), where the percentages are of those energies' mean size.", "method": "Plane-wave PAW DFT in our DFT code. rev-vdW-DF2 made the structures and vibrations, from starts that learned potentials proposed, and r²SCAN+rVV10, optB88-vdW and RPBE are single points on those structures. optB88-vdW is close kin to rev-vdW-DF2, so their agreement shows little. RPBE has no dispersion, so it binds large fragments too weakly, to the slab and to each other. A star marks what is adsorbed. Energies are electronic, with no zero-point energy unless they say so. PET-MAD ran with D3 dispersion. The slab is Ru64, with its lowest 32 atoms held, in a cell of 1.02 nm² by 22.5 Å, with a dipole correction. Its k-mesh is 2×2 shifted for structures and 3×3 shifted for energies, which are extrapolated from a Gaussian smearing of 0.2 eV. Each energy had a search for lower electronic states. rev-vdW-DF2's also tested for a magnet, and the other methods have spin only where it found one. In a bond or a structure the slab's atoms are marked (s) and the layer's (l), and z is from the slab's highest atom under the layer alone. Atoms count as bonded within 1.22 times the sum of their covalent radii plus 0.1 Å, and hollows of different stacking aren't told apart. Wavenumbers are with the slab held still, so by the reduced mass the stretch of a bond to one of its atoms is too low, by up to about half where that atom is much the lighter. The layer is held still too, so the stretch of a heavy atom's bond to one of its light atoms can be several times too low. The layer's copies are spectators, and whatever the equation names is added to them. Every structure has that same count, which stay whole on the slab but are arranged anew, and its energy is taken against the layer alone, as its own search arranged it, which needn't be the lowest way. What is added can squeeze the spectators into the rest of a small cell, which can cost more than on a wide face at this coverage. Only a metal atom that is added, bare or in a complex, may bond to spectators, and not if one of its ligands is their like. Any other bond to one counts as another species, and so as another step. Whether such a layer would form, or last at a process's temperature, isn't tested here.", "the_layer_alone_in_rev-vdW-DF2": {"copies_by_their_bonds": {"Si to 3 Ru": 8}, "contacts_of_bonding_length_between_copies": {"Si–Si": 4}}, "known_errors": ["Against 9 binding energies of H, O and small molecules on Ru, Rh and Ir, derived from measurements, the mean absolute error was 0.33 eV (29% of the mean size) in rev-vdW-DF2, 0.49 (43%) in r²SCAN+rVV10, 0.33 (29%) in optB88-vdW and 0.29 (25%) in RPBE. In rev-vdW-DF2, all of them were too strong. RPBE's error is mostly that of NH₃ and two alkanes, which it binds too weakly or not at all. In rev-vdW-DF2, 7 differences between them of over 0.2 eV (0.61 on average) were 25% off, and 100% had the right sign. So rev-vdW-DF2 missed our pass mark (0.2 eV and 25%, with differences under 50% off and 85% right in sign). Trends between faces are barely tested. No measured case had a halogen, a precursor or a large ligand, or was on Mo or a compound.", "That check is of clean faces. Among spectators only two values were checked, water's binding among O on Ru and CO's barrier to burning among O on Rh (with 0.44 of a layer, against the measured 0.5), and the mean absolute error was 0.18 eV (20% of the mean size) in rev-vdW-DF2, 0.33 (37%) in r²SCAN+rVV10, 0.18 (21%) in optB88-vdW and 0.27 (30%) in RPBE. These are too few for a pass.", "A lower arrangement may exist. A fragment that is no step's reactant has seldom had such a start.", "Of 161 random states and tops on covered faces, a search twice as long from another seed found one lower by over 0.1 eV for 29 (18%), by 1.12 eV at most, and only a higher one for 25. It found one for 1 of the 2 that had none.", "In 14 random cases with no spin in the narrower cells, VASP's r²SCAN+rVV10 gave the saddles' heights over their two ends within 0.008 eV of this program's on average (1.0% of their mean size), and 0.04 eV at worst."], "search": "The learned potential PET-MAD relaxed 72 starts, and then 32 changes to the lowest. Another learned potential relaxed the lowest again. DFT relaxed 2 of the proposed structures.", "reaction": "Ru(solid) → Ru*", "its_energy_eV": {"covered": {"rev-vdW-DF2": 0.83, "r²SCAN+rVV10": 0.96, "optB88-vdW": 0.76, "RPBE": 0.61, "range": "0.35 eV, 44% of their mean size (0.20 eV without RPBE)", "signs": "agree"}, "clean": {"rev-vdW-DF2": 1.34, "r²SCAN+rVV10": 1.37, "optB88-vdW": 1.26, "RPBE": 1.24}}, "rise_from_the_clean_face_eV": {"rev-vdW-DF2": -0.51, "r²SCAN+rVV10": -0.41, "optB88-vdW": -0.49, "RPBE": -0.63, "range": "0.22 eV, 43% of their mean size (0.10 eV without RPBE)", "signs": "agree"}, "in_rev-vdW-DF2": {"bonded": "Ru to 3 Ru; Ru to a spectator's Si (×5)", "bonded_on_the_clean_face": "Ru to 3 Ru", "bonds_to_the_slab_Å": {"Ru1–Ru(s)": [2.38, 2.89, 2.89]}, "bader_charge_e": -0.45, "work_function_eV": {"the_layer_alone": 6.11, "with_it": 6.28}, "wavenumbers_cm-1": "153 187 224", "to_the_nearest_spectators_Å": ["Ru1–Si(l) 2.42", "Ru1–Si(l) 2.43", "Ru1–Si(l) 2.43", "Ru1–Si(l) 2.67", "Ru1–Si(l) 2.68"], "structure_Å": "Ru1 0.00 0.00 2.00; Ru(s) -1.32 -1.53 -0.07; Ru(s) 1.34 -1.53 -0.06; Ru(s) 0.01 0.85 -0.23; Si(l) 0.02 -2.42 1.85; Si(l) -1.63 1.80 1.91; Si(l) 1.64 1.79 1.90; Si(l) -2.58 -0.66 1.76; Si(l) 2.59 -0.66 1.75"}, "run_times": ["a search for a fragment's layers with the learned potential PET-MAD (104 atoms): 1,138 s on 16 vCPUs (AMD EPYC).", "anneals by molecular dynamics, and relaxations with a learned potential, and not DFT (80 atoms): 118 s on one shared H100.", "relaxations with a learned potential, and not DFT, 2 runs (80 to 81 atoms): 1 to 2 s each on one shared H100.", "rev-vdW-DF2 relaxation of a slab in our DFT code, 7 runs (80 to 81 atoms): 38 to 256 s each on 16 vCPUs (AMD EPYC, Intel Xeon).", "rev-vdW-DF2 single point on a slab in our DFT code, with a search for lower electronic states, 3 runs (80 to 81 atoms): 89 to 302 s each on 16 vCPUs (AMD EPYC, Intel Xeon).", "a search for a fragment's poses with the learned potential PET-MAD (65 atoms): 34 s on 16 vCPUs (AMD EPYC).", "a search for a fragment's poses among spectators with the learned potential PET-MAD (81 atoms): 280 s on 16 vCPUs (AMD EPYC).", "r²SCAN+rVV10 single point on a slab in our DFT code, with a search for lower electronic states, 2 runs (80 to 81 atoms): 117 to 344 s each on 16 vCPUs (AMD EPYC, Intel Xeon).", "optB88-vdW single point on a slab in our DFT code, with a search for lower electronic states, 2 runs (80 to 81 atoms): 40 to 98 s each on 16 vCPUs (AMD EPYC, Intel Xeon).", "RPBE single point on a slab in our DFT code, with a search for lower electronic states, 2 runs (80 to 81 atoms): 31 to 115 s each on 16 vCPUs (AMD EPYC, Intel Xeon).", "rev-vdW-DF2 force constants of an adsorbate by finite differences in our DFT code (81 atoms): 100 s on 16 vCPUs (AMD EPYC)."]}